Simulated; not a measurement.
{"material": "amorphous SiO₂/largely crystalline HfO₂ with an oxide layer of Pa, at 3.6×10¹⁴ cations/cm²", "family": "thinner and thicker dipole layers between amorphous silica and largely crystalline hafnia", "design": {"dopant": "Pa", "codopant": null, "share": 50, "cations": 4}, "added_cations_1e14_per_cm2": {"Pa": 3.63}, "method": "Learned potentials made this structure. NEP89 quenched the two films, and PET-MAD relaxed them, and then, with every mass set to 25 u, melted the middle of the stack at 5000 K, held it at 3200 K for 4.5 ps, cooled it to 1400 K in 9 ps and then to 100 K, and relaxed it. r²SCAN at 500 eV (PAW, Γ point, dipole correction) then relaxed it for up to 12 steps, towards 0.12 eV/Å. Atoms tagged 0 stayed where the potentials put them, and those tagged 2 moved as one body. The undoped stacks' and crystalline oxides' values were calculated beforehand in the DFT code, with the same PAW files. A threshold shift is the vacuum step of a blank, which is the same stack with a layer of HfO₂, less this stack's. The blank's layer has as many cations as this one. What HSE06 adds to the blank is taken from a blank with eight. No cell was tested for whether bonds still join the silica to the hafnia.", "check_against_measurements": "At this dose the method failed its check. With La, Al and Y, mean shifts from the blank were 0.165 V off, where predicting no shift gives 0.166, though the three came out in the measured order. From the stack with no layer, which wasn't the check's zero, they were 0.05 V off. The measured values were interpolated or scaled from other doses, and the other elements and quantities are unchecked at this one. No measured shift was compared for Pa.", "limits": "There is no silicon channel, gate metal or fixed charge, and the layer was put at the interface by hand. The potentials have no explicit long-range electrostatics. PET-MAD's energies favour large dipoles more than r²SCAN's do, so it probably exaggerates differences between layers. The slab's free faces can set its gap. The melt's height is fixed by an assumed volume for each oxide, which the added thickness mostly repeats.", "note": "This is one small glass. Its step scatters from glass to glass by 0.6 to 1.2 V, depending on the layer, so only the mean of many is a prediction. A state's shares are as the DFT code divides it among the atoms, and another division would give other shares.", "zero_of_the_shifts": "The blank only adds HfO₂ to HfO₂, which should shift nothing, yet its vacuum step lies 0.21 ± 0.05 V from that of the stack with no layer, for an unknown cause. So the zero of these shifts is unsure by about that much, and those from the blank were mostly more negative than the measured ones.", "threshold_shift_of_all_cells_V": {"mean": -0.233, "standard_error": 0.067, "cells": 126, "mean_from_the_stack_with_no_layer": -0.027}, "r2SCAN": {"vacuum_step_hafnia_less_silica_eV": -0.701, "slab_gap_eV": 2.159, "highest_filled_state_shares": {"O": 0.95, "Si": 0.0, "Hf": 0.05, "Pa": 0.0}, "lowest_empty_state_shares": {"O": 0.09, "Si": 0.0, "Hf": 0.0, "Pa": 0.9}, "threshold_shift_V": -0.258, "largest_force_left_eV_per_angstrom": 0.083, "dopants": {"Pa": {"effective_coordination_number": 5.6, "oxygen_bond_angstrom": 2.194, "share_of_its_oxygens_on_Si": 0.41, "share_of_its_oxygens_on_Hf": 0.53}}, "Si_O_Si_bridges": 42, "oxygens_on_one_Si": 12, "O_O_bonds": 0}, "structure_from_the_learned_potentials": {"cell_angstrom": [10.5, 10.5, 28.0], "elements": "O O O Si O O Si Si O O O O O O Si O O Si Si O O O Si O O Si Si Si Si O O O Si Si O O O O O O O O O Si O Si O O O O O O Si Si Si O Si O Si O Si O O Si O Si Si O O O O O O O Hf O O O Hf O O O Hf O O O O Hf Hf Hf O Hf Hf Hf O Hf Hf O Hf O Hf Hf O O O Hf Hf O O O O O Hf O O O Hf O O O Hf Hf O Hf O Hf Hf O O O O O O O O O Hf O O O O O O O Pa Pa O Pa Pa O O O O O O O O O", "tags": "00101011101100111000011000001111010101111000110011001100011111110000110021212221121112122211212111211121221221111212221222212111111222112222121211111111111111", "positions_angstrom": [[1.993, 1.491, 8.798], [4.124, 2.274, 7.401], [0.587, 10.14, 11.749], [9.264, 4.665, 5.877], [9.038, 9.115, 10.087], [5.684, 2.677, 5.37], [5.064, 9.142, 9.208], [3.917, 4.57, 10.674], [0.703, 1.46, 15.572], [8.797, 4.752, 7.431], [6.963, 5.941, 13.182], [0.531, 5.609, 9.341], [2.145, 7.383, 7.861], [10.11, 0.345, 8.553], [5.851, 6.246, 9.289], [9.629, 8.281, 12.515], [3.604, 3.3, 9.734], [0.971, 0.713, 7.79], [4.201, 2.12, 5.795], [4.209, 0.537, 5.433], [8.827, 8.846, 5.886], [5.285, 4.592, 11.665], [8.686, 10.396, 9.148], [0.707, 1.694, 6.508], [6.186, 9.282, 5.866], [2.077, 8.446, 6.628], [9.853, 7.606, 6.196], [4.667, 9.713, 6.254], [6.893, 0.41, 11.242], [4.608, 7.061, 12.306], [6.614, 6.63, 10.674], [6.617, 4.923, 8.694], [0.854, 7.152, 8.826], [10.006, 4.718, 10.262], [7.365, 2.613, 7.5], [4.316, 5.768, 9.645], [4.688, 10.034, 7.842], [3.893, 8.726, 10.298], [0.742, 8.385, 15.19], [0.845, 8.022, 10.18], [4.754, 9.615, 12.733], [10.065, 7.369, 7.822], [2.804, 2.816, 5.222], [7.881, 3.848, 8.418], [6.016, 10.032, 10.18], [7.036, 8.691, 15.782], [1.689, 9.894, 7.233], [1.978, 3.761, 7.499], [9.184, 5.688, 11.288], [5.689, 7.72, 8.584], [3.549, 8.567, 5.953], [7.71, 10.076, 7.89], [3.887, 8.494, 11.94], [1.333, 4.214, 12.356], [2.926, 2.761, 8.368], [8.186, 3.61, 5.203], [1.425, 3.113, 6.114], [8.166, 8.323, 14.58], [8.657, 9.38, 13.402], [9.618, 0.044, 13.971], [5.88, 6.142, 12.019], [3.967, 4.828, 18.938], [8.05, 0.958, 10.203], [10.325, 8.928, 11.062], [9.304, 6.249, 5.46], [7.235, 2.443, 5.878], [7.643, 9.903, 6.279], [7.726, 0.898, 5.587], [8.874, 3.683, 9.657], [2.707, 4.76, 11.696], [0.268, 4.088, 5.543], [0.856, 7.983, 5.645], [8.349, 4.811, 22.744], [8.381, 3.569, 13.217], [1.805, 3.059, 22.368], [2.741, 0.111, 14.448], [8.347, 1.312, 22.74], [0.333, 10.06, 20.983], [9.72, 8.309, 21.269], [4.3, 1.346, 19.222], [4.998, 1.426, 14.755], [0.331, 3.061, 20.981], [4.734, 9.879, 14.688], [6.776, 10.285, 15.461], [9.553, 5.013, 18.988], [3.056, 10.066, 20.785], [9.987, 10.078, 17.24], [1.805, 10.06, 22.37], [1.806, 6.558, 22.364], [7.056, 6.559, 22.372], [9.476, 8.23, 19.112], [3.119, 2.934, 18.658], [4.472, 8.311, 21.266], [3.508, 10.083, 18.516], [3.1, 8.312, 22.736], [8.476, 10.039, 18.641], [8.323, 6.51, 18.568], [7.01, 0.737, 18.176], [7.052, 3.059, 22.369], [2.27, 1.142, 17.782], [0.3, 1.518, 17.671], [0.136, 4.738, 17.22], [0.657, 1.31, 22.796], [6.746, 5.53, 17.945], [3.1, 4.809, 22.734], [9.719, 1.31, 21.269], [1.197, 9.605, 13.678], [5.908, 8.313, 22.797], [5.581, 3.058, 20.978], [1.153, 3.324, 18.457], [4.517, 10.389, 16.817], [4.027, 6.521, 16.911], [6.013, 1.378, 16.667], [3.058, 6.561, 20.78], [9.582, 2.906, 16.883], [5.584, 6.561, 20.982], [4.467, 1.309, 21.269], [0.658, 4.812, 22.794], [4.581, 2.938, 17.087], [8.307, 10.06, 20.785], [7.055, 10.06, 22.368], [9.717, 4.81, 21.269], [8.35, 8.31, 22.742], [5.175, 4.985, 16.985], [0.659, 8.307, 22.795], [3.08, 6.823, 18.57], [0.327, 8.162, 17.088], [3.851, 3.316, 13.61], [6.247, 1.676, 12.026], [5.604, 8.135, 15.296], [2.033, 8.725, 18.079], [8.306, 6.56, 20.786], [0.334, 6.559, 20.974], [5.907, 4.81, 22.793], [9.491, 6.566, 16.908], [0.661, 5.532, 13.051], [4.47, 4.809, 21.264], [5.906, 1.309, 22.795], [3.053, 3.055, 20.781], [3.098, 1.311, 22.744], [1.327, 6.32, 17.757], [8.303, 3.063, 20.784], [4.366, 8.337, 19.157], [5.586, 10.061, 20.976], [9.47, 2.484, 14.708], [9.132, 5.827, 13.389], [0.422, 3.702, 11.118], [2.709, 2.376, 15.052], [6.013, 3.153, 13.608], [7.562, 8.457, 17.305], [5.771, 4.51, 15.117], [9.621, 1.136, 19.204], [1.178, 3.009, 13.455], [1.992, 3.941, 16.129], [7.383, 2.332, 15.38], [9.783, 4.668, 15.135], [2.447, 8.44, 12.663], [7.532, 9.941, 12.405]]}, "structure_after_r2SCAN": {"cell_angstrom": [10.5, 10.5, 28.0], "elements": "O O O Si O O Si Si O O O O O O Si O O Si Si O O O Si O O Si Si Si Si O O O Si Si O O O O O O O O O Si O Si O O O O O O Si Si Si O Si O Si O Si O O Si O Si Si O O O O O O O Hf O O O Hf O O O Hf O O O O Hf Hf Hf O Hf Hf Hf O Hf Hf O Hf O Hf Hf O O O Hf Hf O O O O O Hf O O O Hf O O O Hf Hf O Hf O Hf Hf O O O O O O O O O Hf O O O O O O O Pa Pa O Pa Pa O O O O O O O O O", "tags": "00101011101100111000011000001111010101111000110011001100011111110000110021212221121112122211212111211121221221111212221222212111111222112222121211111111111111", "positions_angstrom": [[1.993, 1.491, 8.798], [4.124, 2.274, 7.401], [0.589, 10.161, 11.708], [9.264, 4.665, 5.877], [9.073, 9.067, 10.045], [5.684, 2.677, 5.37], [5.076, 9.088, 9.148], [3.983, 4.564, 10.612], [0.861, 1.235, 15.224], [8.797, 4.752, 7.431], [7.024, 5.876, 13.084], [0.531, 5.61, 9.33], [2.145, 7.383, 7.861], [10.11, 0.345, 8.553], [5.864, 6.244, 9.216], [9.69, 8.219, 12.436], [3.637, 3.275, 9.721], [0.971, 0.713, 7.79], [4.201, 2.12, 5.795], [4.209, 0.537, 5.433], [8.827, 8.846, 5.886], [5.371, 4.549, 11.559], [8.703, 10.358, 9.135], [0.707, 1.694, 6.508], [6.186, 9.282, 5.866], [2.077, 8.446, 6.628], [9.853, 7.606, 6.196], [4.667, 9.713, 6.254], [6.9, 0.303, 11.195], [4.613, 6.974, 12.228], [6.627, 6.65, 10.597], [6.617, 4.905, 8.66], [0.854, 7.152, 8.826], [10.025, 4.707, 10.249], [7.365, 2.613, 7.5], [4.332, 5.76, 9.573], [4.688, 10.034, 7.842], [3.894, 8.632, 10.195], [0.821, 8.256, 15.003], [0.897, 8.029, 10.163], [4.811, 9.519, 12.549], [10.065, 7.369, 7.822], [2.804, 2.816, 5.222], [7.881, 3.848, 8.418], [6.049, 9.937, 10.122], [7.116, 8.524, 15.637], [1.689, 9.894, 7.233], [1.978, 3.761, 7.499], [9.221, 5.662, 11.298], [5.71, 7.695, 8.479], [3.549, 8.567, 5.953], [7.71, 10.076, 7.89], [3.886, 8.403, 11.829], [1.423, 4.2, 12.285], [2.926, 2.761, 8.368], [8.186, 3.61, 5.203], [1.425, 3.113, 6.114], [8.263, 8.132, 14.456], [8.686, 9.267, 13.322], [9.607, -0.048, 13.893], [5.931, 6.113, 11.942], [4.109, 4.652, 18.69], [8.074, 0.898, 10.208], [10.363, 8.922, 11.025], [9.304, 6.249, 5.46], [7.235, 2.443, 5.878], [7.643, 9.903, 6.279], [7.726, 0.898, 5.587], [8.877, 3.681, 9.658], [2.792, 4.764, 11.652], [0.268, 4.088, 5.543], [0.856, 7.983, 5.645], [8.526, 4.641, 22.483], [8.512, 3.579, 13.097], [1.982, 2.888, 22.107], [2.914, -0.045, 14.36], [8.524, 1.142, 22.478], [0.51, 9.89, 20.721], [9.897, 8.139, 21.008], [4.437, 1.192, 18.956], [5.132, 1.322, 14.533], [0.508, 2.891, 20.719], [4.866, 9.755, 14.5], [6.916, 10.115, 15.272], [9.693, 4.831, 18.741], [3.233, 9.896, 20.523], [10.121, 9.894, 16.979], [1.982, 9.89, 22.109], [1.983, 6.388, 22.102], [7.233, 6.389, 22.11], [9.672, 8.063, 18.841], [3.231, 2.77, 18.41], [4.648, 8.141, 21.005], [3.663, 9.917, 18.278], [3.277, 8.141, 22.475], [8.643, 9.891, 18.408], [8.478, 6.351, 18.354], [7.225, 0.639, 17.933], [7.229, 2.889, 22.107], [2.461, 0.983, 17.43], [0.479, 1.298, 17.368], [0.282, 4.548, 17.017], [0.834, 1.14, 22.535], [6.858, 5.397, 17.83], [3.277, 4.639, 22.473], [9.896, 1.14, 21.007], [1.251, 9.604, 13.632], [6.085, 8.143, 22.535], [5.758, 2.888, 20.717], [1.253, 3.086, 18.26], [4.725, 10.246, 16.62], [4.158, 6.33, 16.667], [6.183, 1.231, 16.45], [3.235, 6.391, 20.519], [9.74, 2.666, 16.587], [5.761, 6.391, 20.72], [4.644, 1.139, 21.007], [0.836, 4.642, 22.533], [4.71, 2.778, 16.813], [8.484, 9.89, 20.524], [7.232, 9.89, 22.107], [9.894, 4.64, 21.008], [8.527, 8.14, 22.481], [5.331, 4.826, 16.831], [0.836, 8.137, 22.534], [3.222, 6.668, 18.325], [0.452, 7.974, 16.905], [4.066, 3.394, 13.641], [6.268, 1.595, 11.939], [5.695, 7.988, 15.107], [2.194, 8.552, 17.822], [8.483, 6.39, 20.525], [0.511, 6.389, 20.713], [6.084, 4.639, 22.532], [9.607, 6.395, 16.66], [0.723, 5.502, 12.975], [4.648, 4.639, 21.003], [6.082, 1.139, 22.534], [3.23, 2.885, 20.52], [3.275, 1.141, 22.483], [1.461, 6.134, 17.531], [8.48, 2.893, 20.523], [4.524, 8.173, 18.89], [5.763, 9.891, 20.714], [9.636, 2.338, 14.459], [9.208, 5.792, 13.383], [0.489, 3.693, 11.059], [2.937, 2.231, 14.893], [6.195, 3.113, 13.465], [7.645, 8.29, 17.152], [6.158, 4.373, 15.064], [9.842, 0.94, 18.939], [1.38, 2.951, 13.334], [2.132, 3.698, 16.038], [7.568, 2.094, 15.053], [9.949, 4.498, 14.97], [2.451, 8.417, 12.556], [7.531, 9.812, 12.349]]}, "run_times": ["melt and quench of 2 cells with the learned potential PET-MAD, 64 runs (158 atoms): 2,570 to 5,644 s each on 4 vCPUs (AMD EPYC, Intel Xeon).", "r²SCAN relaxation, 128 runs (158 atoms): 248 to 4,506 s each on 16 vCPUs (AMD EPYC, Intel Xeon).", "HSE06 single point, 4 runs (158 atoms): 393 to 903 s each on 16 vCPUs (AMD EPYC, Intel Xeon)."]}